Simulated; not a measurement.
{"property": "binding of a point defect to a dislocation", "host": "AlAs", "host_structure": "zinc-blende", "dislocation": "30° Shockley partial", "burgers_vector": "1/6⟨112⟩, 2.32 Å long", "line": "⟨110⟩", "glide_plane": "{111}", "core": "Al core", "form": "glide set, with its core atoms paired along the line", "defect": "C in place of As", "series": ["Substitutes for As, and its vacancy, at the 30° Shockley partial (Al core) in AlAs, by defect", "C in place of As at the dislocations of AlAs, by dislocation"], "definition": "The defect's energy in the perfect crystal less that at its best place found at the core, each over the same cell without it, so that a positive value means attraction. The defect is defined by the atoms added and removed, and may take any shape. The main value has the Fermi level at the middle of each method's own gap, and on each side the charge that HSE06 makes stable there, among those found. The cores' own bands keep their filling.", "cell": "A periodic cell of 576 atoms, 16.1 Å long along the line, has two straight dislocations of opposite sign, joined by a ribbon of intrinsic stacking fault. Each lies 19 Å from the nearest other, and the cell was strained to cancel its mean stress, except along the line. The two cores are chemically unlike, and can carry opposite charges, which shifts each one's electrostatic potential. One dislocation takes the defect.", "method": "Plane-wave PAW DFT in our DFT code, at 0 K, with no vibrations or spin–orbit coupling. Every run has a cutoff of 330 eV (the middle of its fade, and below the program's default for many elements), with our DFT code's larger frozen core for As, and Gaussian smearing of 0.01 eV. r²SCAN relaxed the structures, at its own lattice. The values in HSE06 and a dielectric-dependent r²SCAN hybrid (12.1% exact exchange, which is 1/ε∞ in r²SCAN) are single points on those. Each supercell's energy follows our DFT code's search for lower electronic states, magnetic ones included. The reference is a perfect supercell of 576 atoms with the same length along the line. Forces are under 0.02 eV/Å, at the k-point (¼, ¼, ¼). Charged cells have Kumagai and Oba's correction, with r²SCAN's static permittivity (a mean of 10.3), and the two cells are aligned by the potential at the atoms farthest from the cores. A charge counts only where our own test finds its carriers bound to the defect, and not spread through the cell or along a core. A carrier that only a hybrid's own relaxation would trap is missed.", "search": "At the core the learned potential PET-MAD made 68 relaxations, from unlike sites and from random leaps. At each charge of the main search another learned potential relaxed 48 starts. DFT relaxed 29 structures: the lowest of those and some sites picked for their strain or bonding, and at other charges its own lowest and some with a bond opened. The perfect crystal was searched likewise, with 3 in DFT.", "known_errors": "This kind of calculation missed its small check against measurements. In Si, r²SCAN binds neutral O 44% and neutral B 90% more strongly than measured, and neutral Au 53% more weakly, though measurements average over sites. A weaker check of sites, mostly against images of nitride alloys, passed with 9 of 10: in eight cases in GaN, AlN and diamond (four from one experiment) r²SCAN puts the solute on the observed side of the core, as its size alone would, and in GaN it picks the dislocation that gathers more Al, but not the one that gathers more Mg. Binding energies in other hosts, and the charge levels, are unchecked. In 15 repeats, a cell with 1.8 times the atoms changed r²SCAN's binding by 0.025 eV (3%) on average, and by up to 0.08 eV (20%) for a charged dopant in GaAs. In 5, a longer line changed it by 0.016 eV (1%) on average. In 29 random cases, two searches from different seeds, one twice as wide and neither with exchanges of atoms, gave main values within 0.05 eV in 25. For a vacancy and an interstitial in SiC they differed by 0.6 and 0.7 eV (19 and 66%). In 6 cases the energy at some charge differed by over 0.1 eV, so the other charges and the levels are less sure. On 67 bindings in 14 semiconductors, r²SCAN in VASP differed by 0.024 eV (2%) on average, and at most by 0.18 eV (43%), for Cu in InP. That leaves out five in which VASP ended in another spin state, and those in which it gave no value. In 58 tests of r²SCAN, PBEsol and RPBE on small cells, these settings gave forces within 0.5% of those at 600 eV with the default cores.", "doubts": ["A charged defect's binding here includes the electrostatic potential of a charged line, which depends on the distance to the other core, and in a real crystal on its screening."], "charge": {"at_the_core": 1, "in_the_perfect_crystal": -1}, "binding_energy_eV": {"r²SCAN": 0.56, "HSE06": 0.67, "dielectric-dependent r²SCAN hybrid": 0.67}, "agreement": "All find attraction. They span 0.11 eV, or 17% of their mean size.", "by_charge": {"+3": {"r²SCAN at the core": "4 Al at 1.93–2.03 Å, 0.0 μB, but not stable while the clean core is neutral, so the core itself may hold these carriers", "r²SCAN in the perfect crystal": "not calculated"}, "+2": {"r²SCAN at the core": "4 Al at 1.93–2.03 Å, 1.0 μB, but not stable while the clean core is neutral, so the core itself may hold these carriers", "r²SCAN in the perfect crystal": "not calculated"}, "+1": {"r²SCAN at the core": "4 Al at 1.93–2.03 Å, 0.0 μB", "r²SCAN in the perfect crystal": "leaves holes in a band"}, "0": {"r²SCAN at the core": "4 Al at 1.97–2.01 Å, 1.0 μB", "r²SCAN in the perfect crystal": "leaves holes in a band"}, "−1": {"r²SCAN at the core": "4 Al at 1.99–2.01 Å, 0.0 μB", "r²SCAN in the perfect crystal": "4 Al at 2.02 Å, 0.0 μB", "binding_eV": {"r²SCAN": 0.15, "HSE06": 0.15}}}, "charge_levels": {"about": "Transitions between the charges that count, in eV above the perfect crystal's valence edge, so with no shallow, hydrogen-like ones. HSE06 has only the charges that r²SCAN makes stable in or near its gap, at the core or in the crystal. The core's are given only within the window in which the clean core stays neutral, as judged by the clean array's bands and by opening a bond to trap two carriers.", "r²SCAN": {"crystal's_gap": 1.81, "in_the_perfect_crystal": "none found", "window": [0.69, 1.4], "at_the_core": {"+1/0": 1.1, "0/−1": 1.11}, "binding_eV_with_the_Fermi_level_at_the_window's_ends": [0.99, 0.15]}, "HSE06": {"crystal's_gap": 2.09, "in_the_perfect_crystal": "none found", "window": [0.86, 1.83], "at_the_core": {"+1/−1": 1.31}, "binding_eV_with_the_Fermi_level_at_the_window's_ends": [1.04, 0.15]}}, "by_place": {"about": "r²SCAN's binding at each unlike place that it relaxed, with the charge −1 there and in the perfect crystal. It leaves out 5 where the defect didn't hold that charge or the other dislocation changed, which may be lower.", "columns": ["x from the core's middle (Å)", "y", "the clean site's volume (% over the crystal's)", "nearest atoms", "binding (eV)"], "rows": [[-1.0, 6.2, -2.2, "4 Al at 1.99–2.01 Å", 0.15], [0.1, 3.0, -1.0, "4 Al at 1.97–2.01 Å", 0.09], [8.8, -10.4, 0.0, "4 Al at 2.01–2.02 Å", 0.0, "between the dislocations"], [2.3, -0.5, 0.3, "4 Al at 2.00–2.01 Å", -0.14], [-0.5, -3.7, 4.3, "4 Al at 2.01–2.09 Å", -0.63]]}, "structures_in_r²SCAN": {"about": "Of the main states. Atoms are given in Å from the guest, with z along the line, and at the core y normal to {111}. The crystal's nearest neighbours are 2.46 Å apart. A Löwdin charge depends on its basis, and suits only a comparison of the two places.", "clean_core": {"period_ang": 8.03, "in_8.03_ang_of_line": {"rings_of_3_4_5_or_7_atoms": {"5": 3}, "atoms_without_their_four_usual_neighbours": {"Al bonded to 1 Al and 3 As": 2}}, "shortest_and_longest_bonds_ang": {"Al–As": [2.41, 2.56], "Al–Al": [2.59, 2.59]}, "least_and_greatest_bond_angle_deg": [87, 128]}, "at_the_core": {"ang_from_the_core's_middle": 3.0, "side": "the extra half-plane's (compressed)", "clean_site's_Voronoi_volume_percent_over_the_crystal's": -0.2, "clean_site's_neighbours": {"Al": 4}, "electron's_potential_energy_at_the_clean_site_over_the_far_atoms'_eV": 0.4, "nearest_atoms": "4 Al at 1.93–2.03 Å", "ang_off_its_site": 0.05, "host_atoms_that_moved_over_0.3_bonds": 2, "Lowdin_charge_e": -1.07, "moment_added_to_the_cell_muB": 0.0, "charge_correction_eV": 0.08, "atoms": ["C 0.00 0.00 0.00", "Al -0.02 -1.93 -0.01", "Al -0.98 0.65 -1.62", "Al 1.91 0.63 -0.13", "Al -0.95 0.63 1.68", "As 3.30 -0.12 1.76", "As -3.31 -0.13 -1.77", "As -1.12 3.10 -1.96", "As -1.12 3.09 1.97", "As 2.28 3.09 -0.12", "As 1.92 -3.34 -0.52", "As -0.05 -0.02 3.89", "As 0.00 0.01 -3.90", "As -1.98 -3.34 0.41", "As -3.30 -0.12 2.15", "As 3.32 -0.11 -2.14", "Al 3.14 -2.57 1.58"]}, "in_the_perfect_crystal": {"nearest_atoms": "4 Al at 2.02 Å", "ang_off_its_site": 0.0, "host_atoms_that_moved_over_0.3_bonds": 0, "Lowdin_charge_e": -1.05, "moment_added_to_the_cell_muB": 0.0, "charge_correction_eV": 0.06, "atoms": ["C 0.00 0.00 0.00", "Al 0.00 -2.02 0.00", "Al 1.90 0.67 0.00", "Al -0.95 0.67 1.65", "Al -0.95 0.67 -1.65", "As 1.12 -3.19 1.94", "As -3.37 0.01 1.96", "As 1.12 -3.19 -1.94", "As -2.24 -3.19 0.00", "As -1.13 3.17 1.96", "As -3.37 0.01 -1.97", "As -1.13 3.17 -1.97", "As 3.39 0.01 1.94", "As 2.27 3.17 0.00", "As 3.38 0.01 -1.94", "As -0.02 0.01 3.91", "As -0.02 0.01 -3.92"]}}, "run_times": ["r²SCAN relaxation of the host alone in the dipole's cell, with a search for lower electronic states, in our DFT code (576 atoms): 28 s on one H100.", "a search of a defect's sites and shapes, with the learned potential PET-MAD, 2 runs (576 atoms): 243 to 326 s each on 16 vCPUs (AMD EPYC).", "r²SCAN relaxation of the defect in the dipole's cell, with a search for lower electronic states, in our DFT code, 29 runs (576 atoms): 28 to 79 s each on one H100.", "relaxations with a learned potential, and not DFT, 8 runs (576 atoms): 3 to 10 s each on one shared H100.", "r²SCAN relaxation of the host after the guest has left, in the dipole's cell, with a search for lower electronic states, in our DFT code, 3 runs (576 atoms): 42 to 48 s each on one H100.", "HSE06 single point of the defect in the dipole's cell, with a search for lower electronic states, in our DFT code, 4 runs (576 atoms): 49 to 51 s each on one H100.", "HSE06 single point of the host alone in the dipole's cell, with a search for lower electronic states, in our DFT code (576 atoms): 48 s on one H100.", "r²SCAN relaxation of carriers that the clean core traps, in the dipole's cell, with a search for lower electronic states, in our DFT code, 2 runs (576 atoms): 27 to 141 s each on one H100.", "HSE06 single point of carriers that the clean core traps, in the dipole's cell, with a search for lower electronic states, in our DFT code (576 atoms): 49 s on one H100.", "dielectric-dependent r²SCAN hybrid single point of the defect in the dipole's cell, with a search for lower electronic states, in our DFT code (576 atoms): 69 s on one H100.", "dielectric-dependent r²SCAN hybrid single point of the host alone in the dipole's cell, with a search for lower electronic states, in our DFT code (576 atoms): 67 s on one H100.", "r²SCAN relaxation of the host alone in the perfect supercell, with a search for lower electronic states, in our DFT code (576 atoms): 24 s on one H100.", "r²SCAN relaxation of the defect in the perfect supercell, with a search for lower electronic states, in our DFT code, 3 runs (576 atoms): 28 to 49 s each on one H100.", "HSE06 single point of the defect in the perfect supercell, with a search for lower electronic states, in our DFT code (576 atoms): 48 s on one H100.", "HSE06 single point of the host alone in the perfect supercell, with a search for lower electronic states, in our DFT code (576 atoms): 50 s on one H100.", "dielectric-dependent r²SCAN hybrid single point of the defect in the perfect supercell, with a search for lower electronic states, in our DFT code (576 atoms): 70 s on one H100.", "dielectric-dependent r²SCAN hybrid single point of the host alone in the perfect supercell, with a search for lower electronic states, in our DFT code (576 atoms): 72 s on one H100."]}